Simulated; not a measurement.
{"material": "amorphous SiO₂/largely crystalline HfO₂ with an oxide layer of 50% Hg and 50% Yb", "family": "dipole layers between amorphous silica and largely crystalline hafnia", "design": {"dopant": "Yb", "codopant": "Hg", "share": 50}, "added_cations_1e14_per_cm2": {"Hg": 3.63, "Yb": 3.63}, "method": "Learned potentials made this structure. NEP89 quenched the two films, and PET-MAD relaxed them, and then, with every mass set to 25 u, melted the middle of the stack at 5000 K, held it at 3200 K for 4.5 ps, cooled it to 1400 K in 9 ps and then to 100 K, and relaxed it. r²SCAN in VASP at 420 eV (PAW, Γ point, dipole correction) then relaxed it for up to 12 steps, towards 0.12 eV/Å. Atoms tagged 0 stayed where the potentials put them, and those tagged 2 moved as one body. A threshold shift is the vacuum step of a blank, which is the same stack with a layer of HfO₂, less this stack's. The learned potential is poor for open 4f shells, so it melted Lu in place of Yb, and only the DFT relaxation tells the two apart. There Yb is trivalent, with its 4f electrons held in the core, so their levels are left out of the gap. Our DFT code has no PAW file of Eu, Gd or Yb with 4f in the core, so VASP calculated these cells. The undoped ones are our DFT code's.", "check_against_measurements": "This method missed its check: for six elements, differences between mean shifts were 0.32 V off, where 0.25 was allowed and predicting no change gives 0.44. That supports a large change's direction, and not its size. The other quantities are unchecked. No measured shift was compared for Hg. No measured shift was compared for Yb.", "limits": "There is no silicon channel, gate metal or fixed charge, and the layer was put at the interface by hand. The potentials have no explicit long-range electrostatics. PET-MAD's energies favour large dipoles more than r²SCAN's do, so it probably exaggerates differences between layers. The slab's free faces can set its gap. The melt's height is fixed by an assumed volume for each oxide, which the added thickness mostly repeats.", "note": "This is one small glass. Its step scatters from glass to glass by 0.6 to 1.2 V, depending on the layer, so only the mean of many is a prediction. A state's shares are of its weight inside VASP's PAW spheres, and another division would give other shares.", "zero_of_the_shifts": "The blank only adds HfO₂ to HfO₂, which should shift nothing, yet its vacuum step lies 0.26 ± 0.05 V from that of the stack with no layer, for an unknown cause. So the zero of these shifts is unsure by about that much, and those from the blank were mostly more negative than the measured ones.", "left_out_of_the_mean_because": "the gap was under 0.2 eV", "r2SCAN": {"vacuum_step_hafnia_less_silica_eV": -0.373, "slab_gap_eV": 0.018, "highest_filled_state_shares": {"Si": 0.0, "O": 0.95, "Hf": 0.05, "Yb": 0.01, "Hg": 0.0}, "lowest_empty_state_shares": {"Si": 0.0, "O": 0.61, "Hf": 0.04, "Yb": 0.02, "Hg": 0.33}, "threshold_shift_V": -1.559, "largest_force_left_eV_per_angstrom": 0.611, "dopants": {"Hg": {"effective_coordination_number": 2.95, "oxygen_bond_angstrom": 2.313, "share_of_its_oxygens_on_Si": 0.64, "share_of_its_oxygens_on_Hf": 0.43}, "Yb": {"effective_coordination_number": 4.44, "oxygen_bond_angstrom": 2.16, "share_of_its_oxygens_on_Si": 0.44, "share_of_its_oxygens_on_Hf": 0.67}}, "Si_O_Si_bridges": 41, "oxygens_on_one_Si": 13, "O_O_bonds": 0}, "structure_from_the_learned_potentials": {"cell_angstrom": [10.5, 10.5, 29.0], "elements": "Si O O O O Si Si O O O Si O Si O O Si Si O Si Si O O O O O O O Si O O Si O O O O O O O Si O Si Si O O Si O Si O O O O Si O O O O Si O O O Si O O Si O O Si O O Si Si Si O Hf Hf O O O O O O O O Hf O Hf O O O O O Hf O Hf O Hf O O O O O Hf Hf O O Hf Hf O O O O O Hf Hf O O O O Hf Hf O O O O Hf Hf O O O O Hf Hf O O Hf Hf O Hf Hf O O O Hf O Yb Yb O O O O Hg O O Hg Yb O O Hg O Hg Yb O", "tags": "000001011011011100101010101100101100001101100101011011011110000110100100221222121111112221212121122121112212111222111122122112111222222112212211111111111111111111", "positions_angstrom": [[2.89, 8.423, 5.775], [7.888, 6.806, 6.123], [8.286, 2.009, 7.102], [9.665, 8.575, 5.627], [4.387, 8.602, 5.2], [7.936, 0.37, 13.638], [6.776, 9.222, 8.656], [4.216, 4.061, 9.52], [10.476, 6.409, 13.91], [8.072, 8.752, 7.793], [9.663, 8.612, 10.927], [0.95, 5.169, 9.893], [1.938, 3.24, 6.842], [6.691, 10.474, 9.67], [7.345, 3.747, 12.342], [9.905, 5.731, 9.682], [1.843, 8.073, 8.316], [3.144, 2.26, 6.362], [6.806, 7.737, 11.305], [1.388, 6.0, 6.317], [5.824, 2.229, 10.512], [4.971, 0.527, 5.61], [1.629, 10.041, 18.099], [1.742, 9.541, 5.418], [9.073, 4.906, 10.794], [8.966, 5.626, 8.311], [9.919, 7.332, 9.946], [8.761, 3.503, 11.63], [0.643, 9.047, 7.775], [0.4, 2.81, 6.538], [10.064, 1.076, 10.201], [2.182, 4.626, 6.079], [2.984, 9.097, 12.294], [8.959, 2.242, 10.621], [7.006, 9.18, 5.365], [5.868, 2.868, 6.054], [1.496, 6.551, 7.848], [10.315, 5.756, 6.019], [1.956, 8.083, 11.579], [4.802, 0.29, 11.748], [8.16, 8.385, 6.198], [6.188, 0.719, 11.045], [8.113, 4.216, 15.159], [10.125, 0.452, 6.147], [8.85, 5.644, 6.688], [0.837, 1.251, 11.109], [0.329, 9.528, 6.237], [2.162, 8.082, 9.918], [4.987, 1.571, 8.114], [9.475, 10.043, 10.223], [2.091, 6.646, 12.329], [9.874, 1.693, 7.119], [0.464, 8.671, 11.884], [7.35, 0.517, 12.116], [2.157, 7.042, 5.34], [6.596, 7.92, 9.685], [4.526, 9.473, 12.692], [2.474, 3.578, 11.29], [8.29, 8.29, 11.724], [5.635, 9.435, 7.53], [4.702, 1.822, 6.521], [6.578, 3.609, 8.416], [3.113, 8.473, 7.392], [1.584, 6.074, 13.847], [9.486, 0.95, 13.646], [1.97, 3.516, 8.427], [2.247, 4.139, 9.863], [10.328, 1.296, 8.604], [8.047, 4.34, 6.224], [5.313, 2.845, 9.113], [7.188, 3.207, 6.946], [5.518, 9.542, 5.916], [3.453, 2.171, 21.973], [10.452, 0.701, 23.366], [2.364, 3.287, 15.601], [6.949, 2.171, 21.977], [5.198, 4.658, 23.742], [5.204, 7.099, 23.793], [2.449, 6.753, 15.032], [5.205, 9.908, 23.739], [7.024, 3.26, 17.951], [9.334, 5.221, 17.87], [9.921, 8.038, 17.594], [3.545, 2.879, 19.1], [7.037, 8.65, 17.504], [0.043, 8.982, 19.221], [10.45, 4.699, 21.786], [10.447, 7.422, 21.98], [10.458, 9.95, 21.781], [9.005, 1.34, 16.753], [1.705, 9.905, 23.737], [3.543, 6.194, 16.698], [3.45, 4.699, 21.787], [3.323, 9.548, 19.26], [10.451, 2.173, 21.979], [6.928, 9.174, 19.429], [9.813, 0.259, 18.89], [3.451, 7.42, 21.983], [8.699, 4.658, 23.741], [8.712, 8.504, 20.094], [6.955, 7.418, 21.974], [0.59, 4.613, 18.492], [8.328, 6.847, 17.419], [1.836, 8.585, 20.212], [1.705, 1.847, 23.789], [3.454, 0.701, 23.364], [8.999, 2.397, 15.052], [8.697, 7.103, 23.8], [5.537, 8.39, 12.013], [9.778, 3.569, 12.923], [3.426, 7.695, 18.139], [3.457, 9.945, 21.782], [6.951, 5.952, 23.37], [8.699, 3.288, 22.268], [5.234, 3.448, 20.156], [7.008, 0.554, 19.138], [0.455, 2.429, 15.659], [1.942, 3.448, 20.022], [6.95, 0.703, 23.368], [8.7, 8.538, 22.265], [5.265, 6.724, 15.972], [1.698, 4.655, 23.741], [8.705, 9.911, 23.733], [7.875, 9.38, 14.248], [6.894, 4.444, 19.55], [1.7, 8.536, 22.265], [1.807, 4.448, 13.917], [5.083, 8.646, 20.086], [1.147, 6.174, 19.505], [5.199, 1.851, 23.796], [5.2, 3.29, 22.268], [5.204, 8.536, 22.266], [1.695, 7.097, 23.795], [6.952, 9.948, 21.784], [10.446, 5.951, 23.371], [8.364, 1.879, 18.644], [8.443, 3.312, 20.143], [1.702, 3.289, 22.266], [3.448, 5.95, 23.373], [10.41, 2.675, 18.539], [8.699, 1.851, 23.795], [6.952, 4.696, 21.786], [0.581, 1.225, 17.446], [3.839, 4.953, 18.449], [6.285, 8.497, 15.481], [1.265, 2.578, 12.681], [4.811, 9.508, 14.248], [2.453, 2.25, 17.387], [1.671, 4.837, 16.833], [4.134, 4.198, 15.844], [10.053, 8.601, 15.08], [7.235, 1.469, 14.603], [2.515, 1.74, 14.191], [6.14, 4.14, 15.711], [8.505, 5.684, 13.679], [3.881, 0.903, 19.23], [7.011, 6.293, 18.88], [5.651, 4.693, 11.232], [6.873, 6.268, 11.992], [1.497, 10.315, 14.614], [3.109, 6.33, 19.896], [8.02, 6.96, 15.407]]}, "structure_after_r2SCAN": {"cell_angstrom": [10.5, 10.5, 29.0], "elements": "Si O O O O Si Si O O O Si O Si O O Si Si O Si Si O O O O O O O Si O O Si O O O O O O O Si O Si Si O O Si O Si O O O O Si O O O O Si O O O Si O O Si O O Si O O Si Si Si O Hf Hf O O O O O O O O Hf O Hf O O O O O Hf O Hf O Hf O O O O O Hf Hf O O Hf Hf O O O O O Hf Hf O O O O Hf Hf O O O O Hf Hf O O O O Hf Hf O O Hf Hf O Hf Hf O O O Hf O Yb Yb O O O O Hg O O Hg Yb O O Hg O Hg Yb O", "tags": "000001011011011100101010101100101100001101100101011011011110000110100100221222121111112221212121122121112212111222111122122112111222222112212211111111111111111111", "positions_angstrom": [[2.89, 8.423, 5.775], [7.888, 6.806, 6.123], [8.286, 2.009, 7.102], [9.665, 8.575, 5.627], [4.387, 8.602, 5.2], [7.959, 0.388, 13.512], [6.776, 9.222, 8.656], [4.197, 4.085, 9.501], [10.355, 6.599, 13.768], [8.072, 8.752, 7.793], [9.65, 8.639, 10.906], [0.95, 5.171, 9.875], [1.938, 3.24, 6.842], [6.723, 10.533, 9.581], [7.336, 3.784, 12.296], [9.916, 5.753, 9.671], [1.843, 8.073, 8.316], [3.144, 2.26, 6.362], [6.789, 7.788, 11.37], [1.388, 6.0, 6.317], [5.819, 2.251, 10.482], [4.971, 0.527, 5.61], [1.511, 10.36, 17.692], [1.742, 9.541, 5.418], [9.083, 4.964, 10.807], [8.966, 5.626, 8.311], [9.944, 7.358, 9.939], [8.749, 3.547, 11.581], [0.643, 9.047, 7.775], [0.4, 2.81, 6.538], [10.02, 1.093, 10.185], [2.182, 4.626, 6.079], [2.984, 9.103, 12.237], [8.923, 2.279, 10.571], [7.006, 9.18, 5.365], [5.868, 2.868, 6.054], [1.496, 6.551, 7.848], [10.315, 5.756, 6.019], [1.919, 8.151, 11.509], [4.77, 0.281, 11.583], [8.16, 8.385, 6.198], [6.184, 0.735, 10.949], [8.079, 4.309, 14.98], [10.125, 0.452, 6.147], [8.85, 5.644, 6.688], [0.792, 1.245, 11.101], [0.329, 9.528, 6.237], [2.174, 8.142, 9.888], [4.987, 1.571, 8.114], [9.406, 10.065, 10.21], [1.991, 6.681, 12.167], [9.874, 1.693, 7.119], [0.456, 8.78, 11.849], [7.33, 0.458, 12.013], [2.157, 7.042, 5.34], [6.53, 8.001, 9.764], [4.481, 9.579, 12.64], [2.47, 3.547, 11.268], [8.314, 8.258, 11.74], [5.635, 9.435, 7.53], [4.702, 1.822, 6.521], [6.578, 3.609, 8.416], [3.113, 8.473, 7.392], [1.445, 6.216, 13.678], [9.526, 0.88, 13.529], [1.97, 3.516, 8.427], [2.276, 4.155, 9.849], [10.328, 1.296, 8.604], [8.047, 4.34, 6.224], [5.294, 2.868, 9.093], [7.188, 3.207, 6.946], [5.518, 9.542, 5.916], [3.302, 2.583, 21.691], [10.302, 1.112, 23.084], [2.344, 3.541, 15.428], [6.798, 2.582, 21.696], [5.047, 5.07, 23.461], [5.053, 7.511, 23.512], [2.291, 7.051, 14.789], [5.054, 10.319, 23.457], [6.962, 3.652, 17.689], [9.306, 5.749, 17.786], [9.807, 8.549, 17.284], [3.414, 3.189, 18.919], [6.87, 9.001, 17.288], [-0.11, 9.452, 18.972], [10.299, 5.11, 21.504], [10.296, 7.834, 21.699], [10.307, 10.361, 21.5], [8.962, 1.58, 16.506], [1.554, 10.316, 23.455], [3.404, 6.481, 16.445], [3.299, 5.111, 21.506], [3.179, 9.882, 18.899], [10.3, 2.585, 21.698], [6.747, 9.614, 19.183], [9.813, 0.763, 18.737], [3.3, 7.831, 21.701], [8.548, 5.07, 23.46], [8.567, 8.902, 19.776], [6.804, 7.83, 21.693], [0.53, 5.014, 18.324], [8.203, 7.274, 17.28], [1.669, 9.051, 19.911], [1.554, 2.258, 23.508], [3.303, 1.112, 23.082], [8.96, 2.541, 14.756], [8.546, 7.514, 23.519], [5.639, 8.489, 12.25], [9.783, 3.515, 12.857], [3.29, 8.017, 17.832], [3.306, 10.356, 21.501], [6.8, 6.364, 23.088], [8.548, 3.7, 21.986], [5.102, 3.816, 19.892], [6.96, 0.954, 18.833], [0.472, 2.535, 15.285], [1.764, 3.731, 19.78], [6.799, 1.114, 23.087], [8.55, 8.95, 21.984], [5.082, 7.007, 15.683], [1.548, 5.066, 23.46], [8.554, 10.323, 23.452], [7.89, 9.413, 14.148], [6.775, 4.797, 19.3], [1.549, 8.947, 21.984], [1.698, 4.606, 13.771], [4.902, 9.007, 19.813], [1.194, 6.492, 19.397], [5.048, 2.263, 23.514], [5.049, 3.702, 21.986], [5.053, 8.948, 21.985], [1.544, 7.508, 23.514], [6.8, 10.36, 21.503], [10.295, 6.362, 23.089], [8.293, 2.304, 18.35], [8.342, 3.676, 19.892], [1.551, 3.7, 21.984], [3.297, 6.362, 23.091], [10.26, 3.141, 18.108], [8.548, 2.263, 23.513], [6.801, 5.108, 21.505], [0.486, 1.593, 17.17], [3.709, 5.251, 18.204], [6.169, 8.697, 15.291], [1.29, 2.565, 12.659], [4.572, 9.783, 14.219], [2.34, 2.595, 17.209], [1.587, 5.14, 16.604], [4.062, 4.502, 15.56], [10.108, 8.923, 14.923], [7.246, 1.542, 14.384], [2.713, 1.899, 14.134], [6.076, 4.392, 15.452], [8.391, 5.87, 13.612], [3.787, 1.214, 18.915], [6.834, 6.635, 18.645], [5.534, 4.672, 11.327], [6.808, 6.309, 12.005], [2.056, 10.313, 14.63], [3.162, 6.705, 19.649], [7.836, 7.093, 15.327]]}, "run_times": ["melt and quench of 2 cells with the learned potential PET-MAD, 64 runs (162 atoms): 2,066 to 5,110 s each on 4 vCPUs (AMD EPYC, Intel Xeon).", "r²SCAN relaxation in VASP, 114 runs (162 atoms): 1,235 to 19,064 s each on 16 vCPUs (AMD EPYC, Intel Xeon).", "HSE06 single point in VASP, 3 runs (162 atoms): 1,603 to 1,974 s each on 16 vCPUs (AMD EPYC)."]}